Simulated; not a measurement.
{"formula": "Cs2Na2IrO4", "space_group": "C2/m", "property": "Mössbauer parameters", "of": {"nucleus": "193Ir"}, "method": {"name": "r²SCAN", "program": "dft", "known_error": "These runs use the DFT code's usual PAW data, as the ground state did."}, "notes": ["The hyperfine field rests on the calculated magnetic order, leaves out its orbital and dipolar parts, which can be as large, and isn't given as a value. It has hardly been tested at this nucleus, and may be several times off.", "Spin–orbit coupling is left out, which can move the gradients at and beside Ir. In our tests it moved some heavy elements' by next to nothing, and Bi's in Bi₂Se₃ by over half.", "The gradients are those of the magnetic state, whose order, uneven filling of the orbitals or slight distortion can give a site a gradient or an asymmetry that the structure's symmetry forbids.", "The gradient at Ir depends on how its open d shell is filled, which spin–orbit coupling, left out here, can change. In our tests on four salts of Fe with nearly degenerate d orbitals, the splittings were mostly 1.6 to 3 times too large.", "The remaining notes are on the crystal's structure and ground state.", "With spin–orbit coupling a gap in r²SCAN is usually too narrow, so it needn't be nearer the real one than the gap without.", "The magnetic orders were compared without spin–orbit coupling, which is strong on Ir, and can change which is lowest.", "r²SCAN can choose the wrong magnetic order, or give one to a crystal that really has none."], "caution": "The crystal's structure or ground state is in some doubt; see the notes after the results.", "values": {"sites": {"Ir1": {"isomer_shift_mm_per_s": 1.89, "quadrupole_splitting_mm_per_s": 8.26, "Vzz_1e21_V_per_m2": 53.6, "asymmetry": 0.01, "Vzz_axis": "along c", "contact_hyperfine_field_T": null}, "Ir2": {"isomer_shift_mm_per_s": 1.64, "quadrupole_splitting_mm_per_s": 8.0, "Vzz_1e21_V_per_m2": 51.6, "asymmetry": 0.18, "Vzz_axis": "along b", "contact_hyperfine_field_T": null}}, "mean_isomer_shift_mm_per_s": 1.77}, "structure": {"cell": {"a": 11.974, "b": 5.915, "c": 9.6, "beta": 104.26}, "sites": [["Cs", "4i", 0.1636, 0, 0.3628], ["Cs", "4i", 0.1734, 0, 0.7432], ["Na", "4i", 0.2839, 0, 0.0749], ["Na", "4i", 0.4757, 0, 0.8439], ["Ir", "2a", 0, 0, 0], ["Ir", "2d", 0, 0.5, 0.5], ["O", "4i", 0.3759, 0, 0.5932], ["O", "4i", 0.3947, 0, 0.3128], ["O", "8j", 0.1166, 0.2289, 0.0293]], "relaxed_in": "r²SCAN", "starting_structure": "a calculated one from the Materials Project"}, "ground_state": {"method": "r²SCAN", "program": "dft", "energy_above_hull_meV_per_atom": 4, "magnetic_order": "antiferromagnetic"}, "notes_on_the_results": {"notes": ["The parameters are for atoms at rest. Velocities are for the γ ray of 73 keV. The splitting has the sign of eQVzz, for the ground level's tabulated quadrupole moment Q of +751 mb (Stone, IAEA, INDC(NDS)-0833, 2021). A site's number counts its element's sites in the structure's order.", "At Ir1 the calculation gives a contact hyperfine field of size 83.2 T.", "At Ir2 the calculation gives a contact hyperfine field of size 80.1 T.", "By Löwdin's projections in the DFT code, Ir1's d orbitals hold 6.94 electrons, and dxy + dx²−y² − (dxz + dyz)/2 − dz² is −0.73, with z along the axis of Vzz; Ir2's d orbitals hold 6.94 electrons, and dxy + dx²−y² − (dxz + dyz)/2 − dz² is −0.73, with z along the axis of Vzz. These counts move charge from anions to cations, so they compare only between sites with like neighbours, and to about 0.03 electron. A positive imbalance makes Vzz more positive, but uneven p orbitals, which aren't counted, often outweigh it.", "The isomer shift is against Ir metal, from the density at the nucleus by a straight line that is fitted to the measured shifts of 7 sites. So few sites make the known error itself unsure, and five of them are complex ions, which we calculated in salts of our own choice.", "The remaining notes are on the crystal's structure and ground state.", "The ground state's band edges weren't searched for again with spin–orbit coupling, so its gap with that may be too wide.", "Without a U, the gap in r²SCAN of a compound with moments on an open d shell can be several times too narrow."]}, "run_times": {"this_property": ["r²SCAN single point with electric field gradients (36 atoms, 72 k-points, spin-polarised): 1.8 min on 16 vCPUs (Intel Xeon).", "r²SCAN single point (36 atoms, 72 k-points, spin-polarised): 74 s on 16 vCPUs (AMD EPYC).", "Together these used 49 vCPU-minutes."]}}